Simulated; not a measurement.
{"formula": "TlBaCrCl6", "space_group": "P-31c", "property": "Bader charges", "method": {"name": "r²SCAN+U+rVV10 (U = 1 eV on Cr), with Bader's analysis of the density", "program": "our DFT code", "known_error": "In our tests on over 100 crystals, our DFT code's and VASP's mean charges of an element differed by 0.01 e in the median, and by about 0.3 e at most, in perchlorates, where our DFT code's match a calculation with all the electrons."}, "notes": ["A Bader charge is not an oxidation state: in a salt it's usually smaller, and in an alloy it also counts how the atoms share the space.", "Our own script averages the atoms' charges, and gives any maximum of the density on a bond between two like atoms of a non-metal or metalloid to those atoms.", "The values leave out spin–orbit coupling.", "The remaining notes are on the crystal's structure and ground state.", "In our tests on five chlorides and bromides, the gap in r²SCAN with a U was up to 1.5 eV too narrow.", "r²SCAN+U+rVV10 can choose the wrong magnetic order, or give one to a crystal that really has none."], "caution": "The crystal's structure or ground state is in some doubt; see the notes after the results.", "values": {"mean_charges_e": {"Tl": 0.78, "Ba": 1.64, "Cr": 1.67, "Cl": -0.68}, "mean_basin_volumes_Å3": {"Tl": 32.5, "Ba": 29.2, "Cr": 9.2, "Cl": 32.1}}, "structure": {"cell": {"a": 7.378, "c": 11.337}, "sites": [["Tl", "2b", 0, 0, 0], ["Ba", "2c", "1/3", "2/3", 0.25], ["Cr", "2d", "2/3", "1/3", 0.25], ["Cl", "12i", 0.0714, 0.4057, 0.6292]], "relaxed_in": "r²SCAN+U+rVV10 (U = 1 eV on Cr)", "starting_structure": "a calculated one from the Alexandria database"}, "ground_state": {"method": "r²SCAN+U+rVV10", "program": "our DFT code", "energy_above_hull_meV_per_atom": 97, "magnetic_order": "ferromagnetic", "kind_of_order_is_decided_in_this_method": false}, "notes_on_the_results": {"notes": ["The remaining notes are on the crystal's structure and ground state.", "The magnetic order is undecided, since the lowest states are too close to rank with confidence. The spins lie 7.1 Å or more apart and hardly couple, so they would be paramagnetic at all but the lowest temperatures.", "The gap depends on the order: in r²SCAN+U+rVV10 and on the same k-points, another state, with opposed spins and no net moment, has a gap that is 0.10 eV wider."]}, "run_times": {"this_property": ["Our DFT code, r²SCAN+U+rVV10 single point with Bader charges (18 atoms, 96 k-points, spin-polarised): 47 s on 16 vCPUs (Intel Xeon)."]}}